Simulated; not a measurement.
{"material": "V₃Pd on BP(110)", "family": "metallic compounds on III–V and II–VI semiconductors", "design": {"semiconductor": "BP", "face": "(110)", "contact": "V3Pd"}, "name": "V₃Pd on BP(110)", "semiconductor": "BP", "semiconductor_face": "(110)", "contact": "V3Pd", "contact_structure": "relaxed from COD 1523039", "contact_space_group": "Pm-3n", "spin": "none, so any magnetic order is left out", "terminating_element": null, "segregated_element": null, "method": "Periodic cells of alternating semiconductor and contact, each with two interfaces and its own orientation of the contact, which takes the strain. The learned potential PET-MAD chose each cell's endings and arrangement. Our DFT code then relaxed all but the semiconductor's middle in r²SCAN (PAW, 480 eV). A barrier joins r²SCAN's Fermi level to the bulk's HSE06 band edges through the electrostatic potential in that middle, with spin–orbit coupling in the valence edge. It and the interface energy are means of the cell's two interfaces. The interface energy is against the bulk semiconductor and the strained contact, whose strain energy is the learned potential's, at the chemical potentials given, which are in the middle of any range that is left free, and against the pure element for any added atoms. That with no reservoir has each cell at the potentials that favour it least, of those that the two crystals allow. A relaxation has settled once its forces are under 0.12 eV/Å and the next step promises under 0.03 eV, or once they are under 0.35 eV/Å and two steps have gained under 0.03 eV.", "check_against_measurements": {"summary": "This method failed its comparison with measurements on such contacts. Against 47 published barriers of cleanly laid contacts on III–V crystals, nearly all pure metals and two on an antimony-covered face, it was 0.30 eV off (root mean square), and 0.19 eV too low on average. The difference between two contacts on one crystal was 0.22 eV off, which is worse than the 0.17 eV of predicting none, though the difference between two semiconductors under one metal did beat that. These compounds, the ordered alloys and interface energies are unchecked. So these values are this method's, and aren't known to be a real contact's.", "properties": {}}, "notes": ["every interface is clean and at 0 K; the search lets the outer 3 to 4 Å of each crystal mix, which for a reactive metal can take up most or all of the contact, as that may be only 11 Å thick", "the search is short and can miss the lowest arrangement, and the barriers have no image lowering or band bending", "the k-mesh is shifted to leave out the zone's centre, so states at a band's very edge aren't sampled; a negative barrier means that the Fermi level lies in the band, and its size is rough", "VASP supplied the band edges' small steps from the k-mesh to the true extrema, and the spin–orbit shift"], "caution": "Some of these results are doubtful; see the notes after them.", "electron_barrier_eV": 1.2, "hole_barrier_eV": 0.75, "hse06_band_gap_eV": 1.95, "interface_energy_J_per_m2": 0.92, "interface_energy_with_no_reservoir_J_per_m2": 1.38, "values_are": "means over the cells", "cells_without_a_result": 0, "barrier_standard_error_eV": 0.15, "barrier_standard_error_is": "from the difference between a cell's two interfaces", "chemical_potentials_against_the_elements_eV": {"B": -0.48, "P": -0.48, "V": -0.09, "Pd": -0.28}, "cells": [{"contact_face": "(110)", "contact_strains_percent": [-5.2, -5.2], "area_angstrom2": 58.1, "formula": "B51P56Pd12V46", "electron_barrier_eV": 1.2, "hole_barrier_eV": 0.75, "interface_energy_J_per_m2": 0.92, "rough_electron_barriers_at_the_semiconductors_upper_and_lower_faces_from_the_field_in_its_middle_eV": [1.35, 1.04], "k_mesh": [4, 4, 1], "largest_force_eV_per_angstrom": 0.098, "relaxation_settled": true, "thickest_mixed_layer_angstrom": 1.9, "contact_atoms": 58, "contact_atoms_over_3.6_angstrom_from_the_semiconductors": 29, "structure_from_the_learned_potential": {"lattice_angstrom": [[6.409, 4.532, 0.0], [-6.409, 4.532, 0.0], [5.037, -0.279, 34.905]], "species": ["Pd", "Pd", "Pd", "Pd", "V", "V", "B", "V", "V", "V", "V", "V", "V", "V", "V", "B", "P", "P", "P", "P", "B", "P", "P", "B", "P", "P", "B", "B", "B", "P", "B", "P", "B", "P", "B", "P", "B", "P", "B", "P", "B", "P", "B", "P", "B", "P", "B", "P", "B", "P", "B", "P", "B", "P", "B", "P", "B", "P", "B", "P", "B", "P", "B", "P", "B", "P", "B", "P", "B", "P", "B", "P", "B", "P", "B", "P", "B", "P", "B", "P", "B", "P", "B", "P", "B", "P", "B", "P", "B", "P", "B", "P", "P", "B", "B", "B", "P", "P", "P", "B", "B", "P", "B", "B", "B", "P", "P", "P", "P", "B", "P", "B", "B", "P", "B", "P", "P", "P", "P", "P", "V", "V", "V", "V", "B", "V", "V", "V", "V", "V", "V", "V", "V", "Pd", "Pd", "Pd", "Pd", "V", "V", "V", "V", "V", "V", "V", "V", "V", "V", "V", "V", "Pd", "Pd", "Pd", "Pd", "V", "V", "V", "V", "V", "V", "V", "V", "V", "V", "V", "V"], "cartesian_positions_angstrom": [[-6.201, 4.4, -12.245], [0.354, 4.455, -12.201], [-2.944, 6.586, -12.046], [3.41, 6.5, -11.97], [-0.56, 2.11, -11.321], [-0.557, 6.611, -11.266], [-4.723, 5.588, -11.071], [4.637, 4.066, -10.586], [-1.799, 4.425, -10.615], [1.646, 3.156, -10.548], [-4.61, 3.448, -10.478], [-2.156, 1.791, -9.495], [0.978, 5.582, -9.481], [-3.402, 5.986, -9.24], [0.283, 1.08, -9.213], [-1.252, 6.323, -9.125], [-0.203, 3.438, -9.068], [-0.001, 7.807, -9.002], [2.998, 4.087, -8.964], [-3.158, 3.674, -8.791], [-0.026, 4.491, -7.265], [-1.597, 5.679, -7.227], [4.802, 5.639, -7.214], [0.003, 9.007, -7.206], [1.607, 1.157, -7.187], [1.588, 5.647, -7.162], [-3.198, 4.591, -7.122], [3.182, 4.551, -7.098], [1.588, 6.815, -5.601], [-0.004, 3.396, -5.631], [-1.593, 6.811, -5.617], [-3.195, 3.388, -5.594], [-1.585, 2.264, -5.62], [3.208, 3.377, -5.591], [1.592, 2.286, -5.598], [0.004, 7.926, -5.61], [-3.205, 4.532, -4.006], [1.602, 5.665, -4.006], [0.0, 0.0, -4.006], [-1.602, 5.665, -4.006], [0.0, 4.532, -4.006], [-1.602, 1.133, -4.006], [3.205, 4.532, -4.006], [1.602, 1.133, -4.006], [-1.602, 6.798, -2.403], [-3.205, 3.399, -2.403], [1.602, 2.266, -2.403], [0.0, 7.931, -2.403], [1.602, 6.798, -2.403], [0.0, 3.399, -2.403], [-1.602, 2.266, -2.403], [3.205, 3.399, -2.403], [-6.409, 4.532, -0.801], [-1.602, 5.665, -0.801], [3.205, 4.532, -0.801], [1.602, 1.133, -0.801], [-3.205, 4.532, -0.801], [1.602, 5.665, -0.801], [0.0, 4.532, -0.801], [-1.602, 1.133, -0.801], [1.602, 2.266, 0.801], [0.0, 7.931, 0.801], [-1.602, 2.266, 0.801], [3.205, 3.399, 0.801], [-1.602, 6.798, 0.801], [-3.205, 3.399, 0.801], [1.602, 6.798, 0.801], [0.0, 3.399, 0.801], [3.205, 4.532, 2.403], [1.602, 1.133, 2.403], [0.0, 4.532, 2.403], [-1.602, 1.133, 2.403], [0.0, 0.0, 2.403], [-1.602, 5.665, 2.403], [-3.205, 4.532, 2.403], [1.602, 5.665, 2.403], [-1.602, 2.266, 4.006], [3.205, 3.399, 4.006], [1.602, 6.798, 4.006], [0.0, 3.399, 4.006], [1.602, 2.266, 4.006], [0.0, 7.931, 4.006], [-1.602, 6.798, 4.006], [-3.205, 3.399, 4.006], [-0.002, 4.526, 5.617], [-1.604, 1.136, 5.621], [-3.206, 4.531, 5.616], [1.598, 5.666, 5.608], [3.204, 4.536, 5.592], [1.598, 1.131, 5.615], [-0.005, -0.002, 5.614], [-1.6, 5.661, 5.616], [3.208, 3.392, 7.173], [1.594, 6.797, 7.21], [1.599, 2.264, 7.217], [-1.603, 6.789, 7.226], [-3.212, 3.399, 7.229], [-0.006, 3.393, 7.232], [-0.008, 7.938, 7.229], [-1.608, 2.265, 7.241], [3.206, 4.527, 8.74], [1.591, 5.637, 8.8], [-0.002, 4.532, 8.825], [-0.003, 0.025, 8.824], [-3.225, 4.544, 8.836], [1.588, 1.144, 8.848], [-1.605, 5.643, 8.856], [-1.613, 1.141, 8.876], [3.182, 3.306, 10.246], [1.574, 6.765, 10.338], [-3.293, 3.35, 10.396], [-1.558, 6.843, 10.402], [1.564, 2.265, 10.424], [0.027, 7.951, 10.425], [-1.593, 2.354, 10.475], [0.015, 3.466, 10.492], [3.036, 4.723, 11.834], [-1.202, 6.246, 12.308], [-1.113, 1.787, 12.377], [-4.12, 4.121, 12.392], [1.347, 1.82, 12.737], [1.399, 6.202, 12.755], [-0.205, 8.608, 12.82], [-0.333, 4.089, 12.936], [1.85, 3.958, 13.005], [3.676, 2.953, 13.86], [-2.685, 5.225, 13.92], [3.741, 5.216, 13.94], [-2.65, 2.949, 13.971], [-0.277, 6.356, 14.644], [-5.132, 4.062, 14.693], [-0.243, 1.811, 14.716], [1.218, 4.084, 14.915], [5.318, 4.063, 15.615], [2.105, 6.346, 15.629], [2.128, 1.805, 15.628], [-1.133, 4.088, 15.692], [-1.852, 6.349, 16.568], [-1.855, 1.802, 16.576], [-3.55, 4.075, 16.605], [2.904, 4.077, 16.645], [0.498, 7.475, 17.428], [0.503, 2.937, 17.465], [0.5, 0.675, 17.425], [0.504, 5.224, 17.48], [-3.526, 6.345, 18.244], [2.88, 6.344, 18.252], [-1.876, 4.081, 18.305], [4.547, 4.078, 18.274], [-4.31, 4.072, 19.199], [2.128, 4.064, 19.252], [-1.116, 1.812, 19.221], [-1.124, 6.368, 19.224], [1.322, 1.81, 20.197], [1.343, 6.343, 20.176], [-0.276, 8.622, 20.142], [-0.284, 4.088, 20.135], [3.668, 2.961, 21.135], [-2.719, 2.937, 21.013], [3.686, 5.211, 20.997], [-2.748, 5.224, 20.932], [-0.27, 1.854, 21.793], [-0.3, 6.363, 21.765], [-4.964, 4.073, 21.873], [1.391, 4.068, 21.961]]}, "structure_relaxed_in_r2scan": {"lattice_angstrom": [[6.409, 4.532, 0.0], [-6.409, 4.532, 0.0], [5.078, -0.349, 34.903]], "species": ["Pd", "Pd", "Pd", "Pd", "V", "V", "B", "V", "V", "V", "V", "V", "V", "V", "V", "B", "P", "P", "P", "P", "B", "P", "P", "B", "P", "P", "B", "B", "B", "P", "B", "P", "B", "P", "B", "P", "B", "P", "B", "P", "B", "P", "B", "P", "B", "P", "B", "P", "B", "P", "B", "P", "B", "P", "B", "P", "B", "P", "B", "P", "B", "P", "B", "P", "B", "P", "B", "P", "B", "P", "B", "P", "B", "P", "B", "P", "B", "P", "B", "P", "B", "P", "B", "P", "B", "P", "B", "P", "B", "P", "B", "P", "P", "B", "B", "B", "P", "P", "P", "B", "B", "P", "B", "B", "B", "P", "P", "P", "P", "B", "P", "B", "B", "P", "B", "P", "P", "P", "P", "P", "V", "V", "V", "V", "B", "V", "V", "V", "V", "V", "V", "V", "V", "Pd", "Pd", "Pd", "Pd", "V", "V", "V", "V", "V", "V", "V", "V", "V", "V", "V", "V", "Pd", "Pd", "Pd", "Pd", "V", "V", "V", "V", "V", "V", "V", "V", "V", "V", "V", "V"], "cartesian_positions_angstrom": [[-6.173, 4.467, -12.251], [0.327, 4.512, -12.22], [-2.964, 6.608, -11.982], [3.374, 6.52, -11.971], [-0.568, 2.181, -11.342], [-0.54, 6.665, -11.306], [-4.773, 5.662, -11.023], [4.654, 4.123, -10.643], [-1.793, 4.46, -10.595], [1.609, 3.248, -10.578], [-4.634, 3.486, -10.494], [-2.163, 1.782, -9.539], [1.032, 5.639, -9.513], [-3.377, 6.007, -9.243], [0.224, 1.077, -9.164], [-1.246, 6.326, -9.154], [-0.2, 3.431, -9.018], [0.009, 7.798, -9.004], [3.013, 4.076, -8.96], [-3.184, 3.676, -8.783], [-0.032, 4.48, -7.244], [-1.588, 5.682, -7.23], [4.798, 5.645, -7.23], [0.011, 9.015, -7.203], [1.615, 1.153, -7.172], [1.593, 5.644, -7.17], [-3.195, 4.584, -7.113], [3.187, 4.546, -7.096], [1.586, 6.814, -5.606], [-0.009, 3.397, -5.614], [-1.593, 6.81, -5.618], [-3.193, 3.388, -5.589], [-1.584, 2.26, -5.622], [3.205, 3.373, -5.588], [1.589, 2.282, -5.592], [0.002, 7.93, -5.607], [-3.205, 4.532, -4.006], [1.602, 5.665, -4.006], [0.0, 0.0, -4.006], [-1.602, 5.665, -4.006], [0.0, 4.532, -4.006], [-1.602, 1.133, -4.006], [3.205, 4.532, -4.006], [1.602, 1.133, -4.006], [-1.602, 6.798, -2.403], [-3.205, 3.399, -2.403], [1.602, 2.266, -2.403], [0.0, 7.931, -2.403], [1.602, 6.798, -2.403], [0.0, 3.399, -2.403], [-1.602, 2.266, -2.403], [3.205, 3.399, -2.403], [-6.409, 4.532, -0.801], [-1.602, 5.665, -0.801], [3.205, 4.532, -0.801], [1.602, 1.133, -0.801], [-3.205, 4.532, -0.801], [1.602, 5.665, -0.801], [0.0, 4.532, -0.801], [-1.602, 1.133, -0.801], [1.602, 2.266, 0.801], [0.0, 7.931, 0.801], [-1.602, 2.266, 0.801], [3.205, 3.399, 0.801], [-1.602, 6.798, 0.801], [-3.205, 3.399, 0.801], [1.602, 6.798, 0.801], [0.0, 3.399, 0.801], [3.205, 4.532, 2.403], [1.602, 1.133, 2.403], [0.0, 4.532, 2.403], [-1.602, 1.133, 2.403], [0.0, 0.0, 2.403], [-1.602, 5.665, 2.403], [-3.205, 4.532, 2.403], [1.602, 5.665, 2.403], [-1.602, 2.266, 4.006], [3.205, 3.399, 4.006], [1.602, 6.798, 4.006], [0.0, 3.399, 4.006], [1.602, 2.266, 4.006], [0.0, 7.931, 4.006], [-1.602, 6.798, 4.006], [-3.205, 3.399, 4.006], [-0.002, 4.527, 5.614], [-1.606, 1.136, 5.619], [-3.207, 4.533, 5.614], [1.598, 5.666, 5.607], [3.203, 4.535, 5.588], [1.596, 1.131, 5.615], [-0.007, -0.002, 5.615], [-1.599, 5.661, 5.615], [3.206, 3.391, 7.164], [1.598, 6.8, 7.212], [1.597, 2.266, 7.218], [-1.607, 6.794, 7.221], [-3.21, 3.399, 7.225], [-0.008, 3.395, 7.229], [-0.006, 7.934, 7.229], [-1.608, 2.268, 7.237], [3.213, 4.526, 8.723], [1.593, 5.627, 8.787], [-0.008, 4.543, 8.817], [0.008, 0.022, 8.832], [-3.222, 4.544, 8.833], [1.59, 1.143, 8.847], [-1.61, 5.654, 8.844], [-1.607, 1.136, 8.862], [3.186, 3.32, 10.229], [1.589, 6.728, 10.35], [-3.291, 3.34, 10.386], [-1.561, 6.856, 10.407], [1.571, 2.286, 10.415], [0.043, 7.931, 10.426], [-1.585, 2.351, 10.463], [0.017, 3.464, 10.472], [2.996, 4.773, 11.781], [-1.225, 6.254, 12.284], [-1.111, 1.815, 12.355], [-4.106, 4.153, 12.359], [1.366, 1.825, 12.707], [1.364, 6.193, 12.745], [-0.157, 8.657, 12.802], [-0.304, 4.142, 12.908], [1.87, 3.98, 12.99], [3.656, 2.955, 13.873], [-2.676, 5.24, 13.868], [3.754, 5.24, 13.859], [-2.652, 2.96, 13.992], [-0.326, 6.399, 14.618], [-5.07, 4.064, 14.693], [-0.29, 1.828, 14.686], [1.266, 4.09, 14.918], [5.334, 4.09, 15.597], [2.103, 6.345, 15.591], [2.119, 1.81, 15.609], [-1.093, 4.116, 15.655], [-1.844, 6.353, 16.551], [-1.842, 1.823, 16.551], [-3.531, 4.082, 16.573], [2.921, 4.092, 16.631], [0.492, 7.48, 17.418], [0.498, 2.948, 17.456], [0.496, 0.699, 17.42], [0.521, 5.242, 17.464], [-3.525, 6.372, 18.217], [2.877, 6.348, 18.206], [-1.884, 4.093, 18.275], [4.546, 4.096, 18.269], [-4.283, 4.088, 19.163], [2.152, 4.085, 19.241], [-1.114, 1.828, 19.224], [-1.124, 6.366, 19.221], [1.336, 1.816, 20.159], [1.362, 6.36, 20.204], [-0.293, 8.611, 20.082], [-0.292, 4.1, 20.094], [3.656, 2.943, 21.126], [-2.745, 2.939, 21.033], [3.707, 5.204, 21.029], [-2.733, 5.195, 20.998], [-0.248, 1.852, 21.753], [-0.261, 6.363, 21.763], [-4.956, 4.041, 21.791], [1.427, 4.037, 21.916]]}}], "notes_on_the_results": {"notes": ["in cell 1 the two interfaces together are rich in the semiconductor's anions, as the search could choose among a face's endings and add atoms; a real contact with fewer to draw on could have another barrier", "in its cell the two crystals have mixed, so the interface isn't abrupt: the barrier there is that of the mixed layer found, and not of the contact's own crystal and face, and the interface energy includes the heat of that reaction, as far as this thin cell and short search let it go", "the search could add or remove atoms at the chemical potentials given, as if from a reservoir, and the interface energy includes what that gained; had the two crystals been their only source, with pure elements left over, the same cells would give 1.38 J/m², or less if those elements reacted in turn"]}, "run_times": ["structure search with the learned potential PET-MAD (165 atoms): 1,253 s on 16 vCPUs (AMD EPYC).", "r²SCAN relaxation in our DFT code (165 atoms): 179 s on 16 vCPUs (AMD EPYC).", "r²SCAN single point in our DFT code (165 atoms): 663 s on 16 vCPUs (AMD EPYC)."]}